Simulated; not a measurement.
{"formula": "ScZr2As", "space_group": "Cmcm", "property": "magnetic moments under pressure", "method": {"name": "r²SCAN, from cells of slightly less and more volume with the shape and atoms relaxed, at 0 K", "program": "dft", "known_error": "In our tests of r²SCAN on three strongly magnetic metals, the net moment's fall with pressure was within 12% of the measured one in two of them, but three times too small in YFe₂, and in 29 crystals whose d ln m/d ln V was 1 or more, another meta-GGA found no magnetic order in half, and typically differed by a factor of two in the rest."}, "caution": "The crystal's structure or ground state is in some doubt; see the notes after the results.", "values": {"log_moment_slope_with_log_volume": 2.62, "hydrostatic_bulk_modulus_GPa": 97.9}, "structure": {"cell": {"a": 3.621, "b": 10.726, "c": 8.709}, "sites": [["Sc", "4c", 0, 0.0651, 0.25], ["Zr", "8f", 0, 0.3627, 0.0418], ["As", "4c", 0, 0.7684, 0.25]], "relaxed_in": "r²SCAN", "starting_structure": "a calculated one from the Alexandria database"}, "ground_state": {"method": "r²SCAN", "program": "dft", "energy_above_hull_meV_per_atom": 39, "magnetic_order": "antiferromagnetic"}, "notes_on_the_results": {"notes": ["With 2% less and more volume (steps of 0.02 in ln V), and the shape and atoms relaxed, in the same magnetic order, the pressure changes by +2.02 and −1.89 GPa, which is a bulk modulus of 97.9 GPa. Each 1% of volume changes a by 0.34%, b by 0.45% and c by 0.20%.", "The integral of the spin density's size, which is 0.19 μB per atom, changes by −5.59% when squeezed and by +4.91% when stretched, so d ln m/d ln V is 2.62.", "The remaining notes are on the crystal's structure and ground state.", "DFT often gives a metal weak moments that the real one lacks, so this one's may not be real."]}, "run_times": {"this_property": ["r²SCAN relaxation in a fixed cell, 8 runs (16 atoms, 280 k-points, spin-polarised): from 19 s (1 step) to 95 s (3 steps) on 16 vCPUs, summing to 6.6 min."]}}